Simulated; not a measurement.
{"formula": "TlAgPuBr6", "space_group": "P-31c", "property": "magnetic ordering temperature, exchange couplings and magnons", "method": {"name": "r²SCAN+U (U = 1 eV on Pu) fit to collinear orders' energies, with a classical Monte Carlo", "program": "The DFT code and UppASD 6.0.2", "known_error": "Our tests had too few crystals with such spins to give its error."}, "notes": ["These values belong to the calculated collinear order, which may well not be the real one, and another order would have others.", "The couplings are from the energies of collinear orders, with the relaxed crystal held. 9 runs were made, in cells of up to 36 atoms. The k-meshes have 15 to 32 points.", "The Curie–Weiss temperature is much rougher than an ordering temperature, and can have the wrong sign where couplings compete.", "With the same couplings, quantum spins S would have mean-field and Curie–Weiss temperatures (S + 1)/S times as large as these classical ones.", "With a U the couplings and magnons may still be too strong. Classical spins order too low, which can hide that in the temperature.", "The remaining notes are on the crystal's structure and ground state.", "The ground state's two gaps alone don't show whether spin–orbit coupling has inverted the bands.", "r²SCAN+U can choose the wrong magnetic order, or give one to a crystal that really has none."], "caution": "Some of these results are doubtful; see the notes after them.", "values": {"curie_temperature_K": null}, "structure": {"cell": {"a": 7.136, "c": 14.889}, "sites": [["Tl", "2b", 0, 0, 0], ["Ag", "2c", "1/3", "2/3", 0.25], ["Pu", "2d", "2/3", "1/3", 0.25], ["Br", "12i", 0.0114, 0.3664, 0.638]], "relaxed_in": "r²SCAN+U (U = 1 eV on Pu)", "starting_structure": "a calculated one from the Alexandria database"}, "ground_state": {"method": "r²SCAN+U", "program": "dft", "energy_above_hull_meV_per_atom": 30, "magnetic_order": "ferromagnetic", "kind_of_order_is_decided_in_this_method": false}, "notes_on_the_results": {"notes": ["The fit is too poor for any of the figures below to be given as a value. Such a misfit comes from couplings of more than two spins, from orbitals that are filled differently in different orders, or from longer couplings than could be fitted.", "They are fitted to E = −Σ J e·e over pairs of unit vectors, so a positive J favours parallel spins. There are 2 couplings, out to 8.5 Å, which take in those of longer bonds. Of the couplings, 1 is too small to tell from none, and taken as none. The fit misses the energies by 0.19 meV per spin, where those energies span 0.54 meV per spin. The spins are Pu 4.0 μB, by the orders' net moments. Spin–orbit coupling is left out, and the functional describes the f moments of Pu badly, so what follows may be far from the truth.", "The chief couplings in meV, each with the first atom's number of such neighbours: Pu–Pu +0.07 (6 at 8.51 Å).", "All of one atom's couplings add up to: Pu +0.44 meV.", "In the model this order is stable against every small turn, so no spiral, canting or other order lies lower.", "In a classical Monte Carlo (UppASD) it orders at 1.2 K, against 1.7 K in mean field. The order's stiffness depends on distant couplings, which stand in for all longer ones, so the Monte Carlo's figure is rough. The Curie–Weiss temperature is +1.7 K for these classical spins.", "Magnons, by UppASD's linear spin-wave theory without anisotropy: their band is 0.44 meV wide, and the stiffness D of ħω = Dq² is 1.8 meV Å², the geometric mean of three principal values that run from 0.94 to 6.1. That is an exchange stiffness A of 0.01 pJ/m. But the long waves depend too much on distant couplings for that to be given as a value.", "The remaining notes are on the crystal's structure and ground state.", "The ground state's moments on plutonium are the spins alone, without the orbital moments that spin–orbit coupling brings. The real moments on plutonium, and their order, may be quite different, or they may vanish.", "The magnetic order is undecided, since the lowest states are too close to rank with confidence. The spins lie 7.1 Å or more apart and hardly couple, so they would be paramagnetic at all but the lowest temperatures."]}, "run_times": {"this_property": ["r²SCAN+U single point, 2 runs (18 atoms, 32 k-points, spin-polarised): 2.0 to 2.8 min each on 4 vCPUs (Intel Xeon).", "r²SCAN+U single point, 7 runs (36 atoms, spin-polarised): from 58 s to 2.0 min (both of those: 16 k-points) on 16 vCPUs (Intel Xeon), summing to 10 min.", "UppASD, classical Heisenberg Monte Carlo temperature scan with the model's ground state and spin waves (2 spins and 6 couplings per cell, supercells of some thousands of spins): 15 s on 16 vCPUs (Intel Xeon).", "Together these used 3.1 vCPU-hours."]}}